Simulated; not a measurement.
{"formula": "GeTe", "space_group": "Fm-3m", "property": "vacancy", "of": {"defect": "Te vacancy", "charge": 0}, "method": {"name": "r²SCAN+rVV10 supercell, relaxed in a fixed cell", "program": "dft", "known_error": "In 25 pure metals the vacancy's energy was 0.3 eV from the measured one on average and up to 1.1 eV off, and five vacancies other than O's in compounds with a gap were 0.2 to 1.1 eV too low; no alloy or metallic compound was checked, and of magnetic compounds only two oxides, whose O vacancies were 0.3 and 0.9 eV too high."}, "notes": ["It is in a supercell of 64 atoms that repeats every 11.9 Å.", "In the compound the chemical potential of Te is at most its element's, and wherever it is lower, the vacancy costs less by as much.", "Only the neutral defect was calculated, though in a crystal with a gap a charged one may cost less.", "The values leave out spin–orbit coupling.", "The remaining notes are on the crystal's structure and ground state.", "A real form can lie above another if it is made at high pressure or temperature. DFT can also misrank two forms, as r²SCAN puts rutile above anatase, and hcp Co above bcc.", "With spin–orbit coupling a gap in r²SCAN+rVV10 is usually too narrow, so it needn't be nearer the real one than the gap without."], "caution": "Some of these results are doubtful; see the notes after them.", "structure": {"cell": {"a": 5.945}, "sites": [["Ge", "4a", 0, 0, 0], ["Te", "4b", 0.5, 0.5, 0.5]], "relaxed_in": "r²SCAN+rVV10", "starting_structure": "a calculated one from the Materials Project"}, "values": {"formation_energy_with_its_atom_put_in_its_element_eV": 2.55, "the_same_with_no_atom_moved_eV": 2.59, "element_as": "trigonal Te (space group P3_121)", "change_of_net_moment_muB": 0.0}, "ground_state": {"method": "r²SCAN+rVV10", "program": "dft", "energy_above_hull_meV_per_atom": 49, "magnetic_order": "none"}, "notes_on_the_results": {"notes": ["Another defect let the crystal relax to a form that is 11 meV per atom lower, so the crystal is unstable at 0 K, and these numbers are for the undistorted form.", "Relaxing moves the nearest atoms: 6 Ge by 0.01 Å outwards on average.", "The crystal's gap in r²SCAN+rVV10 is 0.12 eV, and the vacancy leaves 2.0 electrons in it, about 0.1 eV above the valence band (from −0.1 to 1.6 eV in this cell). In so small a cell, the vacancy's energy can lie 0.5 eV from a lone one's.", "A learned potential (PET-OMat) finds the crystal itself ready to distort, which may be its own error, so DFT started from the undistorted crystal. Other minima weren't looked for, and one may be lower.", "The remaining notes are on the crystal's structure and ground state.", "The crystal lies 49 meV per atom above another structure of this formula, one from Alexandria in space group R-3m, whose strongest bonds, judged by their lengths, form layers.", "In r²SCAN+rVV10, a gap as narrow as this crystal's is often half the real one, or less."]}, "run_times": {"this_property": ["The learned potential PET-OMat, relaxations of a supercell with a vacancy (63 atoms, 1 defect position): 19 s on 16 vCPUs (Intel Xeon).", "r²SCAN+rVV10 relaxation in a fixed cell, 2 runs (2×2×2 k-mesh): 22 s (63 atoms, 4 steps) and 24 s (64 atoms, 3 steps) on 16 vCPUs (AMD EPYC).", "r²SCAN+rVV10 single point, 4 runs (63 atoms): from 20 s (2×2×2 k-mesh) to 46 s (2×2×2 k-mesh, spin-polarised) on 16 vCPUs (AMD EPYC), summing to 2.2 min.", "r²SCAN+rVV10 single point, 2 runs (2 atoms): 3 s (1,024 k-points) and 5 s (256 k-points) on 4 vCPUs (AMD EPYC).", "Together these used 53 vCPU-minutes.", "Its runs, timed or not, include those on the perfect crystal, but not any shared ones behind its element's energy."]}}